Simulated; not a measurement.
{"formula": "Ni8Ir2Ga", "space_group": "C2/m", "property": "Bader charges", "method": {"name": "r²SCAN, with Bader's analysis of the density", "program": "our DFT code", "known_error": "In our tests on over 100 crystals, our DFT code's and VASP's mean charges of an element differed by 0.01 e in the median, and by about 0.3 e at most, in perchlorates, where our DFT code's match a calculation with all the electrons."}, "notes": ["Sites are numbered by element in the order of the structure's list, and are given only where an element's atoms differ by 0.05 e or more.", "A Bader charge is not an oxidation state: in a salt it's usually smaller, and in an alloy it also counts how the atoms share the space.", "Our own script averages the atoms' charges, and gives any maximum of the density on a bond between two like atoms of a non-metal or metalloid to those atoms.", "Electrons between the atoms, as in an electride, count as an atom's unless the density has a maximum there.", "The values leave out spin–orbit coupling.", "The remaining notes are on the crystal's structure and ground state.", "r²SCAN can give a metal moments that are too large, or that the real one lacks, and can choose the wrong order."], "structure": {"cell": {"a": 12.898, "b": 3.587, "c": 5.681, "beta": 105.6}, "sites": [["Ni", "4i", 0.0877, 0, 0.4525], ["Ni", "4i", 0.181, 0, 0.915], ["Ni", "4i", 0.3665, 0, 0.8205], ["Ni", "4i", 0.4544, 0, 0.275], ["Ir", "4i", 0.2755, 0, 0.3591], ["Ga", "2a", 0, 0, 0]], "relaxed_in": "r²SCAN", "starting_structure": "a calculated one from the Alexandria database"}, "values": {"mean_charges_e": {"Ni": 0.05, "Ir": -0.4, "Ga": 0.42}, "charges_of_unlike_sites_e": {"Ni1": 0.09, "Ni2": 0.08, "Ni3": 0.03, "Ni4": -0.02}, "mean_basin_volumes_Å3": {"Ni": 10.5, "Ir": 15.5, "Ga": 11.3}}, "ground_state": {"method": "r²SCAN", "program": "our DFT code", "energy_above_hull_meV_per_atom": 26, "magnetic_order": "ferromagnetic"}, "run_times": {"this_property": ["Our DFT code, r²SCAN single point with Bader charges (11 atoms, 800 k-points, spin-polarised): 99 s on 16 vCPUs (AMD EPYC)."]}}